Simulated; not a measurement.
{"series": "Core levels after adsorption of SiCl2 on hydroxylated SiO₂", "what_changes": "its form and face", "about": "These values are gathered from the members' own records, and the series may have further members that aren't given here. A pair of members is compared in the methods that have both. The methods disagree on it if two put it in opposite orders, each by more than any stated margin, and it's otherwise too close to tell if one is within that margin. Signs are counted likewise. A percentage is null where the mean size is within the margin. Agreement between methods doesn't show that they're right.", "quantities": [{"quantity": "Si 2p3/2 binding energy from the clean face's vacuum level, in eV", "methods_and_checks": ["Plane-wave PAW DFT in VASP 6.6.1, as the difference of total energies with and without a core hole, corrected on a surface for the hole's periodic images. Each functional takes the same structure, which r²SCAN+rVV10 in our DFT code relaxed, mostly from a learned potential's proposal. Each element's binding energies are tied to one measured line, so the functionals' agreement on their size shows little, and it's their changes between members that test them. The runs have a frozen core, and on our test molecules r²SCAN's 2p shifts of Al, Si, P and S were on average 6 to 7% larger than all-electron PySCF's, by up to 0.6 eV, and some metals' were off by as large a share or more. A small shift whose initial- and final-state parts nearly cancel can be off by a larger one. A member with unlike atoms of an element gives the sort that its note names. Unless the quantity names an element, that atom can be of another element from one member to the next, as the one that binds comes first. Outside metals each face has its own zero, its vacuum level, so a change of binding energy between faces includes that of their potentials, and spectra wouldn't show it as it stands. Members can differ in their site and coverage, and their own records have the known errors."], "members": [{"member": "α-quartz SiO₂(0001) with 9.7 geminal silanols per nm²", "note": "2p3/2 of Si in SiCl2, bonded to 2 Cl, and to O of the surface; its sort is unchecked against measurements", "r²SCAN": 107.65, "HSE06": 107.82, "PBEsol": 107.62}, {"member": "α-cristobalite SiO₂(101) with 4.9 single silanols per nm²", "note": "2p3/2 of Si in SiCl2, bonded to 2 Cl, and to O of the surface; its sort is unchecked against measurements", "r²SCAN": 107.82, "HSE06": 108.0, "PBEsol": 107.8}, {"member": "amorphous SiO₂ with 4.1 OH per nm²", "note": "2p3/2 of Si in SiCl2, bonded to 2 Cl, and to O of the surface; its sort is unchecked against measurements", "r²SCAN": 107.84, "HSE06": 108.0, "PBEsol": 107.83}], "agreement": {"margin": 0.1, "all methods": {"on_each_member's_sign": {"agree": 3, "disagree": 0}, "on_each_pair's_order": {"agree": 2, "disagree": 0, "too_close_to_tell": 1}}, "HSE06 against r²SCAN": {"on_each_member's_sign": {"agree": 3, "disagree": 0}, "on_each_pair's_order": {"agree": 2, "disagree": 0, "too_close_to_tell": 1}, "mean_difference": 0.17, "mean_absolute_difference_as_percent_of_the_mean_size": 0.2, "mean_absolute_difference_in_changes_between_members_as_percent_of_their_mean_size": 10.5}, "PBEsol against r²SCAN": {"on_each_member's_sign": {"agree": 3, "disagree": 0}, "on_each_pair's_order": {"agree": 2, "disagree": 0, "too_close_to_tell": 1}, "mean_difference": -0.02, "mean_absolute_difference_as_percent_of_the_mean_size": 0.0, "mean_absolute_difference_in_changes_between_members_as_percent_of_their_mean_size": 10.5}}}, {"quantity": "shift from free SiCl2's Si bonded to 2 Cl, in eV", "methods_and_checks": ["Plane-wave PAW DFT in VASP 6.6.1, as the difference of total energies with and without a core hole, corrected on a surface for the hole's periodic images. Each functional takes the same structure, which r²SCAN+rVV10 in our DFT code relaxed, mostly from a learned potential's proposal. Each element's binding energies are tied to one measured line, so the functionals' agreement on their size shows little, and it's their changes between members that test them. The runs have a frozen core, and on our test molecules r²SCAN's 2p shifts of Al, Si, P and S were on average 6 to 7% larger than all-electron PySCF's, by up to 0.6 eV, and some metals' were off by as large a share or more. A small shift whose initial- and final-state parts nearly cancel can be off by a larger one. A member with unlike atoms of an element gives the sort that its note names. Unless the quantity names an element, that atom can be of another element from one member to the next, as the one that binds comes first. Outside metals each face has its own zero, its vacuum level, so a change of binding energy between faces includes that of their potentials, and spectra wouldn't show it as it stands. Members can differ in their site and coverage, and their own records have the known errors."], "members": [{"member": "α-quartz SiO₂(0001) with 9.7 geminal silanols per nm²", "note": "2p3/2 of Si in SiCl2, bonded to 2 Cl, and to O of the surface; counted from free SiCl2's Si bonded to 2 Cl; its sort is unchecked against measurements", "r²SCAN": -1.58, "HSE06": -1.61, "PBEsol": -1.61}, {"member": "α-cristobalite SiO₂(101) with 4.9 single silanols per nm²", "note": "2p3/2 of Si in SiCl2, bonded to 2 Cl, and to O of the surface; counted from free SiCl2's Si bonded to 2 Cl; its sort is unchecked against measurements", "r²SCAN": -1.41, "HSE06": -1.43, "PBEsol": -1.43}, {"member": "amorphous SiO₂ with 4.1 OH per nm²", "note": "2p3/2 of Si in SiCl2, bonded to 2 Cl, and to O of the surface; counted from free SiCl2's Si bonded to 2 Cl; its sort is unchecked against measurements", "r²SCAN": -1.38, "HSE06": -1.42, "PBEsol": -1.4}], "agreement": {"margin": 0.1, "all methods": {"on_each_member's_sign": {"agree": 3, "disagree": 0}, "on_each_pair's_order": {"agree": 2, "disagree": 0, "too_close_to_tell": 1}}, "HSE06 against r²SCAN": {"on_each_member's_sign": {"agree": 3, "disagree": 0}, "on_each_pair's_order": {"agree": 2, "disagree": 0, "too_close_to_tell": 1}, "mean_difference": -0.03, "mean_absolute_difference_as_percent_of_the_mean_size": 2.1, "mean_absolute_difference_in_changes_between_members_as_percent_of_their_mean_size": 10.0}, "PBEsol against r²SCAN": {"on_each_member's_sign": {"agree": 3, "disagree": 0}, "on_each_pair's_order": {"agree": 2, "disagree": 0, "too_close_to_tell": 1}, "mean_difference": -0.0233, "mean_absolute_difference_as_percent_of_the_mean_size": 1.6, "mean_absolute_difference_in_changes_between_members_as_percent_of_their_mean_size": 5.0}}}, {"quantity": "Cl 2p3/2 binding energy from the clean face's vacuum level, in eV", "methods_and_checks": ["Plane-wave PAW DFT in VASP 6.6.1, as the difference of total energies with and without a core hole, corrected on a surface for the hole's periodic images. Each functional takes the same structure, which r²SCAN+rVV10 in our DFT code relaxed, mostly from a learned potential's proposal. Each element's binding energies are tied to one measured line, so the functionals' agreement on their size shows little, and it's their changes between members that test them. The runs have a frozen core, and on our test molecules r²SCAN's 2p shifts of Al, Si, P and S were on average 6 to 7% larger than all-electron PySCF's, by up to 0.6 eV, and some metals' were off by as large a share or more. A small shift whose initial- and final-state parts nearly cancel can be off by a larger one. A member with unlike atoms of an element gives the sort that its note names. Unless the quantity names an element, that atom can be of another element from one member to the next, as the one that binds comes first. Outside metals each face has its own zero, its vacuum level, so a change of binding energy between faces includes that of their potentials, and spectra wouldn't show it as it stands. Members can differ in their site and coverage, and their own records have the known errors."], "members": [{"member": "α-quartz SiO₂(0001) with 9.7 geminal silanols per nm²", "note": "2p3/2 of Cl in SiCl2, bonded to Si; its sort is unchecked against measurements", "r²SCAN": 204.53, "HSE06": 204.49, "PBEsol": 204.51}, {"member": "α-cristobalite SiO₂(101) with 4.9 single silanols per nm²", "note": "2p3/2 of Cl in SiCl2, bonded to Si; its sort is unchecked against measurements", "r²SCAN": 204.71, "HSE06": 204.69, "PBEsol": 204.72}, {"member": "amorphous SiO₂ with 4.1 OH per nm²", "note": "2p3/2 of Cl in SiCl2, bonded to Si; its sort is unchecked against measurements", "r²SCAN": 204.82, "HSE06": 204.8, "PBEsol": 204.84}], "agreement": {"margin": 0.1, "all methods": {"on_each_member's_sign": {"agree": 3, "disagree": 0}, "on_each_pair's_order": {"agree": 3, "disagree": 0}}, "HSE06 against r²SCAN": {"on_each_member's_sign": {"agree": 3, "disagree": 0}, "on_each_pair's_order": {"agree": 3, "disagree": 0}, "mean_difference": -0.0267, "mean_absolute_difference_as_percent_of_the_mean_size": 0.0, "mean_absolute_difference_in_changes_between_members_as_percent_of_their_mean_size": 6.9}, "PBEsol against r²SCAN": {"on_each_member's_sign": {"agree": 3, "disagree": 0}, "on_each_pair's_order": {"agree": 3, "disagree": 0}, "mean_difference": 0.00333, "mean_absolute_difference_as_percent_of_the_mean_size": 0.0, "mean_absolute_difference_in_changes_between_members_as_percent_of_their_mean_size": 13.8}}}, {"quantity": "shift from free SiCl2's Cl bonded to Si, in eV", "methods_and_checks": ["Plane-wave PAW DFT in VASP 6.6.1, as the difference of total energies with and without a core hole, corrected on a surface for the hole's periodic images. Each functional takes the same structure, which r²SCAN+rVV10 in our DFT code relaxed, mostly from a learned potential's proposal. Each element's binding energies are tied to one measured line, so the functionals' agreement on their size shows little, and it's their changes between members that test them. The runs have a frozen core, and on our test molecules r²SCAN's 2p shifts of Al, Si, P and S were on average 6 to 7% larger than all-electron PySCF's, by up to 0.6 eV, and some metals' were off by as large a share or more. A small shift whose initial- and final-state parts nearly cancel can be off by a larger one. A member with unlike atoms of an element gives the sort that its note names. Unless the quantity names an element, that atom can be of another element from one member to the next, as the one that binds comes first. Outside metals each face has its own zero, its vacuum level, so a change of binding energy between faces includes that of their potentials, and spectra wouldn't show it as it stands. Members can differ in their site and coverage, and their own records have the known errors."], "members": [{"member": "α-quartz SiO₂(0001) with 9.7 geminal silanols per nm²", "note": "2p3/2 of Cl in SiCl2, bonded to Si; counted from free SiCl2's Cl bonded to Si; its sort is unchecked against measurements", "r²SCAN": -1.61, "HSE06": -1.61, "PBEsol": -1.64}, {"member": "α-cristobalite SiO₂(101) with 4.9 single silanols per nm²", "note": "2p3/2 of Cl in SiCl2, bonded to Si; counted from free SiCl2's Cl bonded to Si; its sort is unchecked against measurements", "r²SCAN": -1.42, "HSE06": -1.41, "PBEsol": -1.42}, {"member": "amorphous SiO₂ with 4.1 OH per nm²", "note": "2p3/2 of Cl in SiCl2, bonded to Si; counted from free SiCl2's Cl bonded to Si; its sort is unchecked against measurements", "r²SCAN": -1.31, "HSE06": -1.3, "PBEsol": -1.31}], "agreement": {"margin": 0.1, "all methods": {"on_each_member's_sign": {"agree": 3, "disagree": 0}, "on_each_pair's_order": {"agree": 3, "disagree": 0}}, "HSE06 against r²SCAN": {"on_each_member's_sign": {"agree": 3, "disagree": 0}, "on_each_pair's_order": {"agree": 3, "disagree": 0}, "mean_difference": 0.00667, "mean_absolute_difference_as_percent_of_the_mean_size": 0.5, "mean_absolute_difference_in_changes_between_members_as_percent_of_their_mean_size": 3.3}, "PBEsol against r²SCAN": {"on_each_member's_sign": {"agree": 3, "disagree": 0}, "on_each_pair's_order": {"agree": 3, "disagree": 0}, "mean_difference": -0.01, "mean_absolute_difference_as_percent_of_the_mean_size": 0.7, "mean_absolute_difference_in_changes_between_members_as_percent_of_their_mean_size": 10.0}}}, {"quantity": "shift from the substrate's own line, of a surface atom that the species has changed, in eV", "methods_and_checks": ["Plane-wave PAW DFT in VASP 6.6.1, as the difference of total energies with and without a core hole, corrected on a surface for the hole's periodic images. Each functional takes the same structure, which r²SCAN+rVV10 in our DFT code relaxed, mostly from a learned potential's proposal. Each element's binding energies are tied to one measured line, so the functionals' agreement on their size shows little, and it's their changes between members that test them. The runs have a frozen core, and on our test molecules r²SCAN's 2p shifts of Al, Si, P and S were on average 6 to 7% larger than all-electron PySCF's, by up to 0.6 eV, and some metals' were off by as large a share or more. A small shift whose initial- and final-state parts nearly cancel can be off by a larger one. A member with unlike atoms of an element gives the sort that its note names. Unless the quantity names an element, that atom can be of another element from one member to the next, as the one that binds comes first. Outside metals each face has its own zero, its vacuum level, so a change of binding energy between faces includes that of their potentials, and spectra wouldn't show it as it stands. Members can differ in their site and coverage, and their own records have the known errors."], "members": [{"member": "α-quartz SiO₂(0001) with 9.7 geminal silanols per nm²", "note": "1s of surface O bonded to H and Si, and to Si of the species; its sort is unchecked against measurements", "r²SCAN": 1.16, "HSE06": 1.16, "PBEsol": 1.09}, {"member": "α-cristobalite SiO₂(101) with 4.9 single silanols per nm²", "note": "1s of surface O bonded to H and Si, and to Si of the species; its sort is unchecked against measurements", "r²SCAN": 1.56, "HSE06": 1.56, "PBEsol": 1.49}, {"member": "amorphous SiO₂ with 4.1 OH per nm²", "note": "1s of surface O bonded to H and Si, and to Si of the species; its sort is unchecked against measurements", "r²SCAN": 0.93, "HSE06": 0.94, "PBEsol": 0.92}], "agreement": {"margin": 0.1, "all methods": {"on_each_member's_sign": {"agree": 3, "disagree": 0}, "on_each_pair's_order": {"agree": 3, "disagree": 0}}, "HSE06 against r²SCAN": {"on_each_member's_sign": {"agree": 3, "disagree": 0}, "on_each_pair's_order": {"agree": 3, "disagree": 0}, "mean_difference": 0.00333, "mean_absolute_difference_as_percent_of_the_mean_size": 0.3, "mean_absolute_difference_in_changes_between_members_as_percent_of_their_mean_size": 1.6}, "PBEsol against r²SCAN": {"on_each_member's_sign": {"agree": 3, "disagree": 0}, "on_each_pair's_order": {"agree": 3, "disagree": 0}, "mean_difference": -0.05, "mean_absolute_difference_as_percent_of_the_mean_size": 4.1, "mean_absolute_difference_in_changes_between_members_as_percent_of_their_mean_size": 9.5}}}]}